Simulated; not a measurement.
{"formula": "Rh2Cu", "space_group": "P-3m1", "property": "plasma frequency and Fermi velocity", "method": {"name": "r²SCAN", "program": "The DFT code and BoltzTraP2 26.3.1", "known_error": "In our tests on 28 metals, its plasma frequencies missed the measured ones by 13% in the median and were mostly too high, most of all in the magnets Fe and FeSn, at 1.7 and 2.6 times the measured."}, "notes": ["BoltzTraP2 interpolated the bands from 1429 irreducible k-points. The sums over the Fermi surface are at 300 K, without spin–orbit coupling. The plasma frequency is Drude's, unscreened. All electrons are taken to have one mean free path λ, which isn't calculated. Correlations that make electrons heavier are left out."], "values": {"plasma_frequency_eV": 7.06, "rms_fermi_velocity_1e5_m_per_s": 5.19, "resistivity_times_mean_free_path_1e-16_ohm_m2": 5.67, "lowest_plasma_frequency_eV": 6.29, "highest_plasma_frequency_eV": 7.42, "resistivity_times_mean_free_path_along_best_axis_1e-16_ohm_m2": 5.26, "resistivity_times_mean_free_path_along_worst_axis_1e-16_ohm_m2": 6.73}, "structure": {"cell": {"a": 2.664, "c": 6.412}, "sites": [["Rh", "2d", "1/3", "2/3", 0.3306], ["Cu", "1a", 0, 0, 0]], "relaxed_in": "r²SCAN", "starting_structure": "a calculated one from the Alexandria database"}, "ground_state": {"method": "r²SCAN", "program": "dft", "energy_above_hull_meV_per_atom": 48, "magnetic_order": "none"}, "notes_on_the_results": {"notes": ["The plasma frequency is 7.42 eV in the ab plane and 6.29 along c, with a root mean square of 7.06. On their own k-mesh, these sums have 0.93 states per eV and atom at the Fermi level.", "The resistivity times λ is 5.26 × 10⁻¹⁶ Ω m² in the ab plane and 6.73 along c, with a harmonic mean of 5.67."]}, "run_times": {"this_property": ["r²SCAN single point with band energies, 5 runs (3 atoms, 1,125 k-points): from 7 s (bands at 202 k-points) to 16 s (bands at 1,429 k-points) on 4 vCPUs (AMD EPYC), summing to 52 s.", "BoltzTraP2, band interpolation and Boltzmann transport, 3 runs (3 atoms, 7 bands): from 21 s (552 irreducible k-points) to 27 s (1,429 irreducible k-points) on 4 vCPUs (AMD EPYC), summing to 72 s.", "Together these used 8.3 vCPU-minutes."]}}